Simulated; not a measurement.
{"formula": "C6H8N4O2", "space_group": "P2_1/c", "property": "refractive index and optical absorption", "method": {"name": "r²SCAN+rVV10 by independent particles, moved to HSE06's gap, without excitons, local fields, phonons or spin–orbit coupling", "program": "dft", "known_error": "In our tests on three crystals of molecules or rare-gas atoms the refractive index was 6 to 9% too high, partly because their relaxed cells are denser than the measured ones."}, "notes": ["Local fields, which are strong in a molecule or a molecular ion, would lower the index most along its bonds, and can halve the birefringence, though they hardly changed a carbonate's.", "The onsets rest on HSE06's gap, which is too narrow in such crystals, and leave out excitons, which lower a real edge and so take back much of that error, or reverse it. In our two tests, that gap lay 0.3 and 0.4 eV above the measured edge of absorption.", "Coordinates of k are in the reciprocal axes of the conventional cell."], "caution": "The crystal's structure or ground state is in some doubt; see the notes after the results.", "structure": {"cell": {"a": 3.492, "b": 12.875, "c": 6.871, "beta": 92.9}, "sites": [["C", "4e", 0.0708, 0.0609, 0.1709], ["C", "4e", 0.1348, 0.6058, 0.4842], ["C", "4e", 0.2183, 0.5477, 0.6569], ["H", "4e", 0.0084, 0.1738, 0.3822], ["H", "4e", 0.2744, 0.7452, 0.3562], ["H", "4e", 0.2937, 0.0684, 0.449], ["H", "4e", 0.5111, 0.7171, 0.5625], ["O", "4e", 0.4129, 0.5857, 0.7971], ["N", "4e", 0.1497, 0.1084, 0.3407], ["N", "4e", 0.2539, 0.7103, 0.4878]], "relaxed_in": "r²SCAN+rVV10", "starting_structure": "a measured one from the Crystallography Open Database"}, "values": {"refractive_index_at_long_wavelengths": 2.35, "electronic_permittivity": 5.66, "refractive_index_at_589_nm": 2.18, "refractive_index_at_589_nm_by_polarisation": {"at 18° from a": 0.64, "along b": 2.14, "at 20° from c": 3.75}, "birefringence_at_long_wavelengths": 0.859, "birefringence_at_589_nm": 3.111, "abbe_number": null, "onset_of_direct_absorption_at_1_per_μm_eV": 1.23, "onset_above_band_gap_eV": 0.04, "onset_of_direct_absorption_at_10_per_μm_eV": 1.35, "direct_absorption_at_589_nm_per_μm": 4.8, "efficiency_of_an_ideal_solar_cell_0.5_μm_thick_by_direct_absorption_percent": 31.7}, "ground_state": {"method": "r²SCAN+rVV10", "program": "dft", "energy_above_hull_meV_per_atom": 161, "magnetic_order": "none"}, "notes_on_the_results": {"notes": ["Every transition is moved up by 0.59 eV, which makes the least direct gap 1.23 eV, as in HSE06. The band gap in HSE06 is 1.20 eV, and without phonons nothing is absorbed between the two.", "The transition across r²SCAN+rVV10's least direct gap, at a point near k = (0.17, 0.04, 0.08), is weak: its Kane energy 2|p|²/m is 0.21 eV, as a mean over polarisations. That is summed over the 2 transitions within about 0.03 eV of the lowest. The first transition at that point whose mean Kane energy is 1 eV or more lies 1.19 eV higher.", "Some polarisation reaches 1 per μm at 1.23 eV, and at 1.35 eV all of them do, a spread of 0.12 eV. The first polarisation lies nearly perpendicular to the bc plane and the last along c, 86° apart.", "Up to 8 eV, the mean ε₂, smoothed by 0.1 eV, has peaks of 6.1 at 1.4 eV, 7.6 at 2.4 eV and 6.4 at 5.1 eV.", "Light of 589 nm lies above the direct gap, so the index there is the real part of a complex one, which we haven't tested and which can change fast with the wavelength. The mean index doesn't rise from 656 nm to 486, where it is 1.96 and 1.73, so it has no Abbe number.", "The mean indices, the absorption, its onsets and the efficiency are from n and k averaged over the three principal polarisations, whose permittivities are the eigenvalues of the complex tensor. The electronic permittivity is the mean of those eigenvalues in the static limit, and so needn't be the mean index squared. At 589 nm the three polarisations have indices of 0.64, 2.14 and 3.75, and coefficients 4πk/λ of 11, 0.58 and 3.2 per μm. The onsets that are given for single polarisations are for linear ones, which needn't be these. Where the polarisations differ much, a real film or powder can be far from their mean, depending on its grains' size and orientation. Strong transitions at lower photon energies push at least one polarisation's ε₁ near or below zero there. Local fields and those transitions' lifetimes would move and weaken that resonance, so the values at this wavelength are only rough.", "Sunlight (AM1.5G) offers 40.1 mA/cm² above the band gap of 1.20 eV, of which a film 500 nm thick on a mirror, with no reflection at its front, absorbs 38.2. With only the radiative loss of a perfect absorber with that gap, a film's efficiency would be 31.7%.", "The remaining notes are on the crystal's structure and ground state.", "Its volume ends 6% smaller than in the measured structure from which it began. The calculation leaves out thermal and zero-point expansion.", "In our tests on crystals of molecules, so narrow a gap in r²SCAN+rVV10 was typically 25 to 40% narrower than HSE06's, which may itself be too narrow."]}, "run_times": {"this_property": ["HSE06 single point with band energies (40 atoms, 64 k-points, bands at 3 k-points): 30 s on 32 vCPUs (AMD EPYC).", "r²SCAN+rVV10 single point with independent-particle optics (40 atoms, 112 k-points, 56-point k-mesh for the optics, 149 bands, k·p interpolation between the k-points): 16 s on 16 vCPUs (AMD EPYC).", "r²SCAN+rVV10 single point with independent-particle optics (40 atoms, 112 k-points, 1 k-point for the optics, 47 empty bands): 14 s on 16 vCPUs (AMD EPYC).", "Together these used 24 vCPU-minutes."]}}